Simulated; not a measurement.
{"formula": "TiTa6Mo5", "space_group": "Cmmm", "property": "orbital make-up of the electronic states", "method": {"name": "r²SCAN, with Löwdin's projections of the states", "program": "our DFT code", "known_error": "In our tests on 61 crystals, our DFT code and VASP agreed within 0.05 eV on a centre and 1 point on a share nine times in ten, but another choice of orbitals often changes a share by 10 to 60% of itself, and typically moves a centre by 0.1 eV, or by 0.3 for an early metal's d and 0.7 for a metal's p."}, "notes": ["Our DFT code projects the states on free atoms' orbitals, made orthogonal by Löwdin's method, and our own script averages over energy, so counts and shares are approximate.", "A shell's centre is the mean energy of the middle 80% of its filled states, over all its element's atoms, and its marks are the means around their 10% and 90% points. Its count includes its share of the bonds, so a formally empty shell has one too.", "Energies are from the Fermi level, and states are counted down to −17 eV. A shell may have gaps between its marks, so its centre is a mean and needn't be a level. Weight in a distant band can pull a mark far out, and the centre too.", "Densities of states are of both spins, and are converged to about 5%, except beside narrow peaks and in dips. Those at the Fermi level are averaged over about 0.1 eV, so beside a steep edge they take in its tail.", "The rest of the states lies in shells that aren't named, such as most elements' outer s, or in no orbital, as between the atoms. Most metals' empty p shells aren't projected on, so their neighbours' counts and shares take in part of that weight.", "These states are calculated without spin–orbit coupling, which would split Ta 5d."], "caution": "The crystal's structure or ground state is in some doubt; see the notes after the results.", "values": {"filled_shells": {"Ti 3d": {"electrons_per_atom": 2.8, "centre_eV": -1.38, "lower_mark_eV": -3.5, "upper_mark_eV": -0.2}, "Ta 5d": {"electrons_per_atom": 3.9, "centre_eV": -2.0, "lower_mark_eV": -3.9, "upper_mark_eV": -0.5}, "Mo 4d": {"electrons_per_atom": 5.4, "centre_eV": -1.98, "lower_mark_eV": -3.9, "upper_mark_eV": -0.5}}, "states_at_the_fermi_level_per_eV_per_atom": 0.91, "mean_states_per_eV_per_atom_in_ranges_from_the_fermi_level": {"−1.5 to 0 eV": 1.28, "−0.3 to 0 eV": 1.02, "0 to 0.3 eV": 0.76, "0 to 1.5 eV": 0.5}, "shares_at_the_fermi_level_percent": {"Ta 5d": 36, "Mo 4d": 33, "Ti 3d": 16, "the rest": 15}, "states_at_the_fermi_level_per_eV_per_atom_of_its_element": {"Ti 3d": 1.79, "Ta 5d": 0.66, "Mo 4d": 0.72}}, "structure": {"cell": {"a": 4.557, "b": 13.696, "c": 6.445}, "sites": [["Ti", "2a", 0, 0, 0], ["Ta", "4l", 0, 0.5, 0.2555], ["Ta", "8n", 0, 0.1689, 0.2524], ["Mo", "2d", 0, 0, 0.5], ["Mo", "4i", 0, 0.3366, 0], ["Mo", "4j", 0, 0.3333, 0.5]], "relaxed_in": "r²SCAN", "starting_structure": "a calculated one from the Alexandria database"}, "ground_state": {"method": "r²SCAN", "program": "our DFT code", "energy_above_hull_meV_per_atom": 19, "magnetic_order": "ferromagnetic", "kind_of_order_is_decided_in_this_method": false}, "notes_on_the_results": {"notes": ["Within 1.5 eV of the Fermi level the density of states, per eV and atom and averaged over about 0.1 eV, is highest (1.58) at −0.75 eV. It stays above half of that from −2.23 to +0.13 eV, which reaches beyond those 1.5 eV. Within 1.5 eV of the Fermi level it is lowest (0.29) at +1.45 eV.", "The remaining notes are on the crystal's structure and ground state.", "The magnetic order is undecided, since the lowest states are too close to rank with confidence. DFT often gives a metal weak moments that the real one lacks, so this one's may not be real."]}, "run_times": {"this_property": ["Our DFT code, r²SCAN single point with density of states, 3 runs (12 atoms, 2,250-point k-mesh for the density of states, spin-polarised): from 2.1 min (384 k-points) to 4.1 min (1,521 k-points) on 16 vCPUs (AMD EPYC), summing to 8.8 min."]}}